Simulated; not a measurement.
{"formula": "CrSbSe3", "space_group": "P2_1/m", "property": "effective masses", "method": {"name": "r²SCAN+rVV10 without spin–orbit coupling or phonons, as the bare bands' conductivity masses, averaged over each edge's carriers at 300 K", "program": "The DFT code and BoltzTraP2 26.3.1", "known_error": "We have no test on magnets, whose masses depend strongly on the functional."}, "notes": ["The layers lie in the ab plane.", "A carrier's mass is the harmonic mean over directions.", "The distance to the next band is the least at one k-point, among the states within 0.1 eV of the edge.", "A density-of-states mass is that of one band with both spins which would hold as many carriers.", "The moments are held in their order, which a real crystal may have lost at 300 K. Another order, even of nearly the same energy, can halve or double a heavy mass.", "Coordinates of k are in the reciprocal axes of the conventional cell.", "The remaining notes are on the crystal's structure and ground state.", "r²SCAN+rVV10 can choose the wrong magnetic order, or give one to a crystal that really has none."], "caution": "Some of these results are doubtful; see the notes after them.", "structure": {"cell": {"a": 6.75, "b": 3.789, "c": 9.477, "beta": 90.03}, "sites": [["Cr", "2e", 0.0733, 0.25, 0.3312], ["Sb", "2e", 0.4179, 0.25, 0.6987], ["Se", "2e", 0.0713, 0.25, 0.8242], ["Se", "2e", 0.3858, 0.25, 0.1601], ["Se", "2e", 0.7942, 0.25, 0.5121]], "relaxed_in": "r²SCAN+rVV10", "starting_structure": "a calculated one from the Alexandria database"}, "values": {"electron_mass_mₑ": 0.58, "electron_masses_by_direction_mₑ": {"at 18° from the normal to the bc plane": 0.41, "along b": 0.63, "at 18° from c": 0.84}, "electron_mass_within_layers_mₑ": 0.52, "electron_density_of_states_mass_mₑ": 0.68, "effective_density_of_conduction_states_at_300_K_per_cm3": 1.4e+19, "conduction_bottom_at": "near k = (0, 0.29, 0.5)", "distance_to_the_next_conduction_band_of_its_spin_eV": 0.04, "distance_to_the_conduction_bottom_of_the_other_spin_eV": 0.71, "hole_mass_mₑ": 0.53, "hole_masses_by_direction_mₑ": {"at 16° from [101]": 0.32, "at 3° from [10−1]": 0.7, "along b": 0.88}, "hole_mass_within_layers_mₑ": 0.55, "hole_density_of_states_mass_mₑ": 0.41, "effective_density_of_valence_states_at_300_K_per_cm3": 6.5e+18, "valence_top_at": "zone-boundary point k = (0.5, 0, 0)", "distance_to_the_next_valence_band_of_its_spin_eV": 0.89, "distance_to_the_valence_top_of_the_other_spin_eV": 0.1}, "ground_state": {"method": "r²SCAN+rVV10", "program": "dft", "energy_above_hull_meV_per_atom": 46, "magnetic_order": "ferromagnetic", "kind_of_order_is_decided_in_this_method": false}, "notes_on_the_results": {"notes": ["The gap of these bands, 0.12 eV, is well under HSE06's, 0.42, but HSE06 can overstate the gaps of such compounds, so either may be the nearer.", "The real crystal may be a metal, without these band edges.", "The remaining notes are on the crystal's structure and ground state.", "The crystal lies 46 meV per atom above another structure of this formula, one from the Materials Project in space group Pnma.", "The magnetic order is undecided, since the lowest states are too close to rank with confidence.", "The gap depends on the order: in r²SCAN+rVV10 and on the same k-points, another state, with opposed spins and no net moment, has a gap that is 0.22 eV wider.", "Calculated moments can open a gap as narrow as this crystal's in one that is really a metal, as r²SCAN's do in TaSe₂, though a real gap may also be wider."]}, "run_times": {"this_property": ["r²SCAN+rVV10 single point with band energies, 7 runs (10 atoms, 160 k-points, spin-polarised): from 13 s (bands at 1 k-point) to 34 s (bands at 320 k-points) on 16 vCPUs (AMD EPYC), summing to 3.0 min.", "BoltzTraP2, band interpolation and Boltzmann transport (10 atoms, 6 bands, 623 irreducible k-points): 31 s on 4 vCPUs (AMD EPYC).", "Together these used 50 vCPU-minutes."]}}